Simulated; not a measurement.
{"formula": "Nb2FeRh9", "space_group": "P4/mmm", "property": "magnetocrystalline anisotropy and orbital moments", "method": {"name": "r²SCAN with spin–orbit coupling, in the projected form, by second variation, summed by tetrahedra", "program": "dft", "known_error": "On 20 ferromagnetic metals in our tests, given their measured structures and orders, it had the measured easy direction for 16 and the anisotropy constant within a factor of two for 10, but another order can reverse its sign. r²SCAN has no unique form for spins that can tilt. On 60 random magnets with small cells, in the DFT code but with smearing, older PAW data and coarser k-meshes, the spin–orbit part in its multicollinear form, which we trust less, differed from the projected form's by a median of 21%, and had the other sign for 6. In the projected form, second variation came within 10% of self-consistent runs for 56 of the 58 of those that had both."}, "notes": ["These values belong to the calculated collinear order, which may well not be the real one, and another order would have others.", "The anisotropy is for 0 K, and includes the dipolar energy. We haven't tested the orbital moments against measurements.", "An element's sites are numbered as they come in the structure.", "The remaining notes are on the crystal's structure and ground state.", "r²SCAN puts the magnetic metals Cr, Fe and Co too low in energy beside many of their compounds, so one that has been made can seem unstable, most of all where that element is among its competing phases.", "r²SCAN can give a metal moments that are too large, or that the real one lacks, and can choose the wrong order."], "caution": "The crystal's structure or ground state is in some doubt; see the notes after the results.", "structure": {"cell": {"a": 3.845, "c": 11.487}, "sites": [["Nb", "2g", 0, 0, 0.3289], ["Fe", "1a", 0, 0, 0], ["Rh", "1c", 0.5, 0.5, 0], ["Rh", "2e", 0, 0.5, 0.5], ["Rh", "2h", 0.5, 0.5, 0.3324], ["Rh", "4i", 0, 0.5, 0.1635]], "relaxed_in": "r²SCAN", "starting_structure": "a calculated one from the Alexandria database"}, "values": {"anisotropy_constant_MJ_per_m3": -0.13, "anisotropy_energy_meV_per_magnetic_atom": -0.14, "easy_plane_at_right_angles_to": "c", "direction_is_clear_of_the_k_point_error": true, "field_that_turns_it_out_of_the_plane_T": 1.2, "spin_magnetisation_T": 0.27, "orbital_moments_μB": {"spins along c": {"Nb": 0.002, "Fe": 0.06, "Rh1": 0.004, "Rh4": 0.007}, "spins along a": {"Nb": 0.001, "Fe": 0.059, "Rh1": 0.001, "Rh4": 0.009}}}, "ground_state": {"method": "r²SCAN", "program": "dft", "energy_above_hull_meV_per_atom": 12, "magnetic_order": "ferromagnetic", "kind_of_order_is_decided_in_this_method": false}, "notes_on_the_results": {"notes": ["Spin–orbit coupling is added to the collinear state by second variation. In r²SCAN the spin moments within atomic spheres are Fe 3.44, Rh1 0.21, Rh4 0.15 μB.", "The spins lie in the plane at right angles to c. Along c they cost 0.139 meV per magnetic atom more, so K = −0.131 MJ/m³, to within about 0.030 from the k-points and how they are summed.", "In meV per magnetic atom, the energy along a less that along c is made of −0.100 from spin–orbit coupling in second variation with smearing, +0.022 from removing the smearing and −0.061 from the dipolar fields between the atoms (without a sample's shape). Half the change in each element's spin–orbit energy is Nb +0.026, Fe +0.015, Rh −0.142. That splits what two elements cause together equally between them, and would add up to the first part if second order were exact.", "Orbital moments are means over a site's atoms, projected on orthogonalised (Löwdin) atomic orbitals, in second variation, and positive where parallel to the atom's spin.", "As a magnet it has no easy axis, and so no magnetic hardness.", "The dipolar part is summed over the spin density of the run without spin–orbit coupling. It leaves out each atom's field on itself, taking an atom to be all the points that lie nearest to it. With touching spheres as the atoms, it would be −0.062 meV per magnetic atom, in place of −0.061.", "In its projected form, r²SCAN sees the spin density only along the direction that is being tested, so a tilt of the spins away from that direction has no exchange field.", "The finest k-mesh has 2,304 points. The directions' energies are summed on it by tetrahedra, which have no smearing but converge more slowly with the k-mesh. The density, the spin and orbital moments and the elements' shares have a Gaussian smearing of 0.1 eV. The PAW data and the cutoff, of 561 eV, are the defaults of the DFT code.", "The remaining notes are on the crystal's structure and ground state.", "The magnetic order is undecided, since the lowest states are too close to rank with confidence."]}, "run_times": {"this_property": ["r²SCAN single point (12 atoms, 288 k-points, spin-polarised): 39 s on 4 vCPUs (Intel Xeon).", "NumPy and SciPy, dipolar sum over the spin density: 9 s on 4 vCPUs (Intel Xeon).", "r²SCAN single point with force-theorem magnetic anisotropy, continued from the converged state (12 atoms, 288 k-points, 2,304-point k-mesh for the non-self-consistent bands, spin-polarised): 6.4 min on 4 vCPUs (Intel Xeon).", "Together these used 29 vCPU-minutes."]}}